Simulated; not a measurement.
{"material": "amorphous B₅₂C₄₈ at 2.981 g/cm³", "family": "covalent amorphous films", "design": {"base": "B", "second": "C", "second_percent": 48, "third": null, "third_percent": 0, "fourth": null, "fourth_percent": 0, "packing": 103}, "nominal_atomic_percent": {"B": 52.0, "C": 48.0}, "method": "One cell of this glass, which learned potentials quenched from the melt and DFT then relaxed. One cell's values scatter about the glass's. Springs hindered gas molecules from forming while it was hot, and where there is Si they also hinder any O from bonding to C or H. The density is an input. So fast a quench leaves far more dangling bonds than a real film has, and the composition may really crystallise or unmix. VASP then calculated the cells in r²SCAN+rVV10 at one k-point, without spin. A cell counts as relaxed if no force is over 0.15 eV/Å. A learned potential proposes how the ions follow a strain or a field, and directions in which it slides are pinned. That can leave one cell's modulus a fifth too high. The moduli are Voigt's averages, an upper bound. Neighbours are counted within 0.4 Å of the sum of their covalent radii but not across four-membered rings, and their means are over the atoms other than hydrogen. The mean bond length averages each kind of bond's median, and leaves out bonds to hydrogen. The formation energy is from the elements' crystals and molecules, whose runs had their own cutoff and k-meshes, with no correction. The electrons' responses are plain r²SCAN's. The spectrum is of independent electrons on a finer mesh, with the empty bands raised by HSE06's shift. The index is at 633 nm, from ε∞ in a finite field, with that spectrum's dispersion. A defect's absorption can pull a cell's index below √ε∞.", "check_against_measurements": {"summary": "Against measurements on deposited films, at their measured densities, this method's mean error, and its root-mean-square error in a change, were: Young's modulus 15% high and 31% (9 cases, and 4 with no value); index 31% high and 76% (10 cases, and 7 with no value); dielectric constant κ 4% low and 23% (13 cases, and 1 with no value). Over amorphous materials of all sorts, they were 1% high and 2% for 50 bond lengths, and 1% high and 13% for 53 coordination numbers. The index did no better than predicting no change. No formation energy or thermal conductivity was compared.", "properties": {"Young's modulus": {"bar": "missed, with an error in a change of 31%, against a bar of 22% and 143% for predicting no change", "least_change_taken_as_resolved": "37%"}, "dielectric constant κ": {"bar": "missed, with an error in a change of 23%, against a bar of 15% and 40% for predicting no change", "least_change_taken_as_resolved": "27%"}, "mean bond length": {"bar": "missed, with an error in a change of 2.7% among films, against a bar of 2% and 22% for predicting no change", "least_change_taken_as_resolved": "4%"}, "mean coordination number": {"bar": "missed, with an error in a change of 13% (15% among films), against a bar of 10% and 69% for predicting no change", "least_change_taken_as_resolved": "17%"}}, "failed": {"refractive index": "an error in a change of 76%, against a bar of 3.5% and 18% for predicting no change"}}, "atoms_in_the_cell": {"B": 52, "C": 48}, "density_g_per_cm3": 2.981, "youngs_modulus_gpa": 562.717, "mean_coordination": 4.88, "mean_bond_length_angstrom": 1.659, "formation_energy_ev_per_atom": 0.446, "pressure_gpa": 19.444, "bulk_modulus_gpa": 321.479, "shear_modulus_gpa": 232.861, "failures": [], "structure_from_the_learned_potential": {"cubic_cell_side_angstrom": 8.592, "positions_angstrom": {"B": [[8.283, 4.777, 0.117], [2.118, 8.365, 8.581], [6.325, 0.825, 6.303], [4.636, 3.102, 5.118], [2.669, 1.826, 3.689], [1.296, 5.883, 3.565], [1.05, 7.629, 6.113], [3.673, 1.771, 0.391], [1.109, 2.792, 0.875], [7.207, 4.067, 3.005], [7.471, 7.283, 8.293], [5.419, 6.053, 7.441], [4.256, 3.521, 0.644], [6.857, 7.774, 2.823], [8.584, 3.168, 7.136], [4.002, 1.431, 4.953], [3.309, 6.254, 0.885], [2.572, 4.833, 2.951], [4.881, 2.49, 7.883], [8.299, 1.855, 4.075], [4.781, 4.296, 7.561], [2.103, 1.156, 6.508], [5.956, 0.355, 3.878], [7.124, 2.532, 0.819], [3.656, 5.742, 7.69], [2.191, 4.871, 4.597], [5.648, 4.52, 5.085], [0.244, 8.211, 3.582], [6.322, 6.252, 0.287], [0.719, 7.453, 0.417], [6.385, 0.299, 8.023], [7.122, 2.51, 6.501], [0.401, 4.808, 4.621], [7.877, 8.517, 5.813], [5.934, 6.441, 1.955], [1.279, 2.158, 4.766], [3.318, 7.408, 6.255], [7.013, 6.39, 5.153], [5.166, 7.939, 2.624], [1.845, 5.145, 6.922], [1.398, 1.76, 2.339], [3.888, 3.001, 6.59], [7.193, 4.305, 6.432], [0.596, 0.452, 8.313], [2.835, 0.849, 2.272], [7.26, 6.08, 3.268], [3.699, 7.004, 4.67], [3.219, 5.606, 5.769], [4.801, 6.9, 0.234], [8.422, 1.563, 5.874], [1.341, 5.919, 0.782], [1.87, 1.331, 0.704]], "C": [[0.128, 6.23, 8.092], [1.381, 3.65, 6.575], [6.854, 4.824, 0.551], [8.499, 5.121, 3.09], [5.878, 6.93, 6.215], [1.856, 3.804, 1.976], [0.632, 6.178, 6.682], [2.437, 0.913, 4.965], [3.009, 0.009, 7.279], [5.152, 3.811, 1.896], [8.48, 3.174, 0.093], [7.667, 0.315, 1.948], [2.397, 2.644, 7.041], [2.115, 7.968, 4.944], [0.592, 0.458, 6.732], [4.835, 2.494, 2.725], [5.182, 0.454, 5.258], [4.008, 0.545, 8.11], [2.443, 5.148, 8.557], [3.707, 5.771, 2.443], [5.285, 0.507, 1.492], [6.287, 1.836, 7.654], [1.549, 7.434, 3.595], [0.139, 0.968, 2.869], [6.569, 3.815, 1.52], [6.391, 3.16, 5.238], [4.215, 1.447, 1.835], [1.389, 3.657, 5.101], [2.409, 2.584, 8.493], [3.95, 2.653, 3.858], [2.684, 3.857, 0.656], [7.536, 7.699, 4.316], [2.545, 7.885, 2.546], [6.293, 4.749, 7.73], [6.596, 1.318, 1.778], [7.058, 2.763, 3.93], [3.801, 7.164, 3.056], [1.034, 5.084, 2.095], [2.197, 7.356, 1.174], [8.093, 8.46, 0.624], [8.142, 5.445, 5.757], [6.845, 7.924, 6.846], [5.044, 5.201, 2.542], [5.067, 8.439, 0.138], [4.782, 7.678, 5.581], [6.171, 1.808, 3.14], [6.031, 5.178, 3.75], [4.323, 4.467, 5.939]]}}, "structure_relaxed_by_dft": {"cubic_cell_side_angstrom": 8.592, "positions_angstrom": {"B": [[8.314, 4.797, 0.132], [2.168, 8.363, 8.558], [6.353, 0.902, 6.318], [4.673, 3.093, 5.148], [2.77, 1.829, 3.651], [1.239, 5.908, 3.489], [1.05, 7.63, 6.045], [3.682, 1.746, 0.386], [1.13, 2.845, 0.853], [7.221, 4.015, 2.993], [7.49, 7.351, 8.31], [5.42, 6.062, 7.436], [4.255, 3.574, 0.659], [6.939, 7.686, 2.87], [8.559, 3.114, 7.108], [3.977, 1.433, 4.942], [3.292, 6.237, 0.869], [2.545, 4.842, 2.89], [4.911, 2.618, 7.889], [8.315, 1.963, 4.149], [4.754, 4.35, 7.575], [2.157, 1.087, 6.481], [6.072, 0.294, 3.955], [7.123, 2.476, 0.81], [3.7, 5.838, 7.763], [2.129, 4.883, 4.542], [5.631, 4.522, 5.121], [0.131, 8.3, 3.449], [6.376, 6.28, 0.225], [0.772, 7.465, 0.409], [6.2, 0.329, 7.986], [7.059, 2.555, 6.56], [0.351, 4.793, 4.559], [7.853, 8.56, 5.875], [5.983, 6.39, 1.872], [1.31, 2.094, 4.82], [3.466, 7.199, 6.448], [6.995, 6.46, 5.062], [5.211, 7.884, 2.633], [1.793, 5.093, 6.819], [1.48, 1.83, 2.31], [3.892, 3.005, 6.609], [7.215, 4.349, 6.439], [0.643, 0.445, 8.278], [2.841, 0.841, 2.221], [7.188, 5.864, 3.079], [3.476, 7.064, 4.736], [3.192, 5.56, 5.685], [4.824, 6.839, 0.298], [8.342, 1.585, 5.925], [1.292, 5.895, 0.693], [1.887, 1.348, 0.72]], "C": [[0.131, 6.244, 8.064], [1.334, 3.579, 6.513], [6.869, 4.755, 0.528], [8.482, 5.055, 3.025], [5.879, 6.967, 6.218], [1.877, 3.805, 1.945], [0.631, 6.181, 6.639], [2.398, 0.898, 4.908], [3.052, 8.529, 7.218], [5.157, 3.799, 1.935], [8.489, 3.17, 0.081], [7.763, 0.309, 1.986], [2.402, 2.598, 7.001], [2.033, 7.964, 4.828], [0.603, 0.484, 6.713], [4.874, 2.485, 2.744], [5.142, 0.491, 5.319], [3.931, 0.444, 8.177], [2.421, 5.139, 8.46], [3.719, 5.779, 2.485], [5.3, 0.47, 1.546], [6.25, 1.865, 7.75], [1.437, 7.476, 3.482], [0.229, 1.146, 2.92], [6.574, 3.757, 1.528], [6.352, 3.154, 5.275], [4.25, 1.446, 1.845], [1.341, 3.616, 4.976], [2.432, 2.576, 8.459], [3.994, 2.65, 3.882], [2.703, 3.875, 0.595], [7.473, 7.941, 4.423], [2.528, 7.887, 2.5], [6.295, 4.74, 7.741], [6.637, 1.264, 1.814], [7.034, 2.757, 3.975], [3.795, 7.176, 3.078], [0.997, 5.059, 2.019], [2.245, 7.345, 1.128], [8.222, 8.438, 0.68], [8.114, 5.489, 5.697], [6.811, 7.966, 6.905], [5.066, 5.218, 2.584], [5.012, 8.381, 0.223], [4.791, 7.739, 5.602], [6.179, 1.768, 3.179], [5.993, 5.176, 3.806], [4.287, 4.474, 5.905]]}}, "run_times": ["melt and quenches on learned NEPs in LAMMPS, and an anneal on PET-MAD-S 1.6, 6 runs (100 atoms): 4,508 to 6,473 s each on 4 vCPUs (AMD EPYC).", "r²SCAN+rVV10 relaxation in VASP, 6 runs (100 atoms): 276 to 836 s each on 16 vCPUs (AMD EPYC, Intel Xeon).", "r²SCAN response to a field in VASP, 3 runs (100 atoms): 490 to 884 s each on 16 vCPUs (AMD EPYC, Intel Xeon).", "r²SCAN+rVV10 force constants in VASP, 3 runs (100 atoms): 371 to 973 s each on 16 vCPUs (AMD EPYC, Intel Xeon).", "r²SCAN+rVV10 elastic constants in VASP, 6 runs (100 atoms): 525 to 1,221 s each on 16 vCPUs (AMD EPYC, Intel Xeon).", "HSE06 levels in VASP, 4 runs (100 atoms): 29 to 61 s each on 16 vCPUs (AMD EPYC, Intel Xeon).", "r²SCAN optical spectrum in VASP, 4 runs (100 atoms): 181 to 189 s each on 16 vCPUs (AMD EPYC).", "r²SCAN response to a field in VASP, with no result: 1,075 s on 16 vCPUs (Intel Xeon)."]}